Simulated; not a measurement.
{"formula": "InAl2P3", "space_group": "Cc", "property": "point defect", "of": {"defect": "interstitial P"}, "method": {"name": "HSE06 supercell at one k-point, with the atoms held where r²SCAN left them after a search in PBEsol, and corrected for its size", "program": "VASP 6.6.1, with our DFT code for the band gap and the permittivities, and pydefect 0.10.1 for the correction", "known_error": "This sort of defect wasn't checked systematically, but donors' levels deeper than 0.1 eV were 0.3 eV from measured ones on average, and anion vacancies' 0.5 eV."}, "notes": ["Charges from +3 to −3 were calculated, in a supercell of 48 atoms whose images lie 10.5 Å apart. There, at one mean-value k-point, away from Γ, VASP relaxed 23 defect structures with PBEsol, and then, with r²SCAN, the best at each charge that the defect held. A relaxation stops, often at its first step in the second functional, once it is predicted to gain under 4 meV more in the first or 8 meV in the second, and that gain is counted. One that runs out of steps may have up to 50 meV left. The size correction (after Kumagai and Oba) uses a static permittivity of 10.4 to 10.5 by axis.", "VASP then ran HSE06 on six of the defect's structures and on the perfect cell, with the atoms held. Those are the states that were stable in r²SCAN or might become so, and the hybrid hasn't tested any other charge. The valence-band top is the perfect cell's highest level, moved by r²SCAN's step from its k-point to the true top, and the gap of 2.3 eV is HSE06's by our DFT code.", "Each charge's spin was chosen at a k-point that splits degenerate levels, and in PBEsol unless another came close there, so a higher one may be the true one. Only its likeliest places were calculated, so a lower one may have been missed. Only the nearest neighbours are listed, so longer bonds may be left out.", "The remaining notes are on the crystal's structure and ground state.", "The gap in r²SCAN is typically 20 to 30% too narrow, by our tests."], "caution": "Some of these results are doubtful; see the notes after them.", "structure": {"cell": {"a": 6.87, "b": 11.917, "c": 6.865, "beta": 109.34}, "sites": [["In", "4a", 0, 0.0863, 0], ["Al", "4a", 0.0002, 0.4172, 1], ["Al", "4a", 0.0007, 0.2535, 0.5006], ["P", "4a", 0.1067, 0.4179, 0.3672], ["P", "4a", 0.1331, 0.2609, 0.869], ["P", "4a", 0.137, 0.093, 0.3906]], "relaxed_in": "r²SCAN", "starting_structure": "a calculated one from the Alexandria database"}, "values": {"host_band_gap_eV": 2.32, "stable_charges": [1, 0, -1], "transition_levels": [{"charges": "+1/0", "above_valence_band_eV": 1.16, "below_conduction_band_eV": 1.16}, {"charges": "0/-1", "above_valence_band_eV": 1.27, "below_conduction_band_eV": 1.05}]}, "ground_state": {"method": "r²SCAN", "program": "our DFT code", "energy_above_hull_meV_per_atom": 3, "magnetic_order": "none"}, "notes_on_the_results": {"notes": ["As the Fermi level rises through the gap, the defect's charge goes from +1 to 0, then −1. (+1/0) lies 1.16 eV above the valence-band top and 1.16 eV below the conduction-band bottom. (0/−1) lies 1.27 eV above the valence-band top and 1.05 eV below the conduction-band bottom.", "Counting from the valence-band top, the study from r²SCAN's energies, in the same gap, has (+3/+1) at 0.04 eV; (+1/0) at 1.09 eV; (0/−1) at 1.29 eV.", "At a charge of −1, it has 1 P at 2.17 Å, 2 Al at 2.31 to 2.38 Å and 1 In at 2.45 Å, and one P atom has moved 1.1 Å away from it. At a charge of 0, with one unpaired electron and 69% of the atoms' spin on two P, it has 1 P at 2.11 Å, 2 Al at 2.37 to 2.45 Å and 1 In at 2.49 Å, and one P atom has moved 1.2 Å away from it. At a charge of +1, it has 2 P at 2.20 to 2.25 Å and 1 Al at 2.23 Å, and one Al atom has moved 0.9 Å away from it.", "The charge 0 is stable by only 0.06 eV, which is within this method's error, so it may not be stable at all."]}, "run_times": {"this_property": ["Our DFT code, r²SCAN single point (12 atoms, 36 k-points): 9 s on 4 vCPUs (Intel Xeon 6975P-C).", "Our DFT code, HSE06 single point (12 atoms, 36 k-points): 42 s on 16 vCPUs (AMD EPYC).", "Our DFT code, r²SCAN single point with band energies (12 atoms, 80 k-points, bands at 4 k-points): 13 s on 4 vCPUs (Intel Xeon Platinum 8375C).", "Our DFT code, r²SCAN DFPT Γ-point phonons, permittivity and Born charges with their ground state (12 atoms, 4×4×4 k-mesh, 6×6×6 k-mesh for the density and further k-points of its own for the field's response): 7 s on one H100 GPU.", "pydefect, finite-size charge corrections, 34 runs: 2 to 4 s each on 4 vCPUs, summing to 77 s.", "Its runs, timed or not, include those on the perfect crystal, and the semilocal search for the defect's structures."]}}